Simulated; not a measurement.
{"series": "Ions by the loss of Br from MBr3(C2H4), in the gas", "what_changes": "the central atom, M", "about": "These values are gathered from the members' own records, and the series may have further members that aren't given here. A pair of members is compared in the methods that have both. The methods disagree on it if two put it in opposite orders, each by more than any stated margin, and it's otherwise too close to tell if one is within that margin. Signs are counted likewise. A percentage is null where the mean size is within the margin. Agreement between methods doesn't show that they're right.", "quantities": [{"quantity": "the threshold at 0 K of dissociative attachment, with the electron on what is lost, in eV", "methods_and_checks": ["A threshold is the least energy that an electron has to bring for the parts at rest, with no barrier or resonance calculated, and a negative one means that the step gives out energy. Single points in PySCF, in a triple-zeta basis with diffuse functions (quadruple zeta for CCSD(T)), on ωB97X-D3(BJ) structures, with a shared spin–orbit shift and, unless the value is vertical, zero-point energy. A member may never have been made. Each ion has the lowest form that any start reached. Other isomers weren't searched for, and may lie lower. Thresholds of attachment aren't checked against measurements."], "members": [{"member": "e⁻ + AlBr3(C2H4) → AlBr2(C2H4) + Br⁻", "ωB97M-V": 0.42, "PBE0-D3(BJ)": 0.28, "r²SCAN-D4": 0.21, "B2GP-PLYP-D3(BJ)": 0.45, "CCSD(T)": 0.46}, {"member": "e⁻ + GaBr3(C2H4) → GaBr2(C2H4) + Br⁻", "ωB97M-V": 0.23, "PBE0-D3(BJ)": 0.13, "r²SCAN-D4": 0.06, "B2GP-PLYP-D3(BJ)": 0.31, "CCSD(T)": 0.25}, {"member": "e⁻ + InBr3(C2H4) → InBr2(C2H4) + Br⁻", "ωB97M-V": 0.05, "PBE0-D3(BJ)": 0.0, "r²SCAN-D4": -0.05, "B2GP-PLYP-D3(BJ)": 0.06, "CCSD(T)": 0.07}], "agreement": {"margin": 0.05, "all methods": {"on_each_member's_sign": {"agree": 2, "disagree": 0, "too_close_to_tell": 1}, "on_each_pair's_order": {"agree": 3, "disagree": 0}}, "PBE0-D3(BJ) against ωB97M-V": {"on_each_member's_sign": {"agree": 2, "disagree": 0, "too_close_to_tell": 1}, "on_each_pair's_order": {"agree": 3, "disagree": 0}, "mean_difference": -0.0967, "mean_absolute_difference_as_percent_of_the_mean_size": 41.4, "mean_absolute_difference_in_changes_between_members_as_percent_of_their_mean_size": 24.3}, "r²SCAN-D4 against ωB97M-V": {"on_each_member's_sign": {"agree": 2, "disagree": 0, "too_close_to_tell": 1}, "on_each_pair's_order": {"agree": 3, "disagree": 0}, "mean_difference": -0.16, "mean_absolute_difference_as_percent_of_the_mean_size": 68.6, "mean_absolute_difference_in_changes_between_members_as_percent_of_their_mean_size": 29.7}, "B2GP-PLYP-D3(BJ) against ωB97M-V": {"on_each_member's_sign": {"agree": 2, "disagree": 0, "too_close_to_tell": 1}, "on_each_pair's_order": {"agree": 3, "disagree": 0}, "mean_difference": 0.04, "mean_absolute_difference_as_percent_of_the_mean_size": 17.1, "mean_absolute_difference_in_changes_between_members_as_percent_of_their_mean_size": 18.9}, "CCSD(T) against ωB97M-V": {"on_each_member's_sign": {"agree": 2, "disagree": 0, "too_close_to_tell": 1}, "on_each_pair's_order": {"agree": 3, "disagree": 0}, "mean_difference": 0.0267, "mean_absolute_difference_as_percent_of_the_mean_size": 11.4, "mean_absolute_difference_in_changes_between_members_as_percent_of_their_mean_size": 5.4}}}, {"quantity": "the threshold at 0 K of dissociative ionisation, in eV", "methods_and_checks": ["A threshold is the least energy that an electron has to bring for the parts at rest, with no barrier or resonance calculated, and a negative one means that the step gives out energy. Single points in PySCF, in a triple-zeta basis with diffuse functions (quadruple zeta for CCSD(T)), on ωB97X-D3(BJ) structures, with a shared spin–orbit shift and, unless the value is vertical, zero-point energy. A member may never have been made. Each ion has the lowest form that any start reached. Other isomers weren't searched for, and may lie lower. The check that follows covers only the members that are marked as within it. On 16 measured thresholds of dissociative ionisation (of halomethanes, three hydrides and three carbonyls), ωB97M-V is off by a mean of 0.25 eV (2.1%), which passes the limit of 3% that was set beforehand, as do its trends."], "members": [{"member": "e⁻ + AlBr3(C2H4) → AlBr2(C2H4)⁺ + Br + 2 e⁻", "ωB97M-V": 10.66, "PBE0-D3(BJ)": 10.72, "r²SCAN-D4": 10.76, "B2GP-PLYP-D3(BJ)": 10.69, "CCSD(T)": 10.72}, {"member": "e⁻ + GaBr3(C2H4) → GaBr2(C2H4)⁺ + Br + 2 e⁻", "ωB97M-V": 10.38, "PBE0-D3(BJ)": 10.43, "r²SCAN-D4": 10.49, "B2GP-PLYP-D3(BJ)": 10.43, "CCSD(T)": 10.45}, {"member": "e⁻ + InBr3(C2H4) → InBr2(C2H4)⁺ + Br + 2 e⁻", "ωB97M-V": 10.31, "PBE0-D3(BJ)": 10.33, "r²SCAN-D4": 10.4, "B2GP-PLYP-D3(BJ)": 10.35, "CCSD(T)": 10.38}], "agreement": {"margin": 0.05, "all methods": {"on_each_member's_sign": {"agree": 3, "disagree": 0}, "on_each_pair's_order": {"agree": 3, "disagree": 0}}, "PBE0-D3(BJ) against ωB97M-V": {"on_each_member's_sign": {"agree": 3, "disagree": 0}, "on_each_pair's_order": {"agree": 3, "disagree": 0}, "mean_difference": 0.0433, "mean_absolute_difference_as_percent_of_the_mean_size": 0.4, "mean_absolute_difference_in_changes_between_members_as_percent_of_their_mean_size": 11.4}, "r²SCAN-D4 against ωB97M-V": {"on_each_member's_sign": {"agree": 3, "disagree": 0}, "on_each_pair's_order": {"agree": 3, "disagree": 0}, "mean_difference": 0.1, "mean_absolute_difference_as_percent_of_the_mean_size": 1.0, "mean_absolute_difference_in_changes_between_members_as_percent_of_their_mean_size": 5.7}, "B2GP-PLYP-D3(BJ) against ωB97M-V": {"on_each_member's_sign": {"agree": 3, "disagree": 0}, "on_each_pair's_order": {"agree": 3, "disagree": 0}, "mean_difference": 0.04, "mean_absolute_difference_as_percent_of_the_mean_size": 0.4, "mean_absolute_difference_in_changes_between_members_as_percent_of_their_mean_size": 5.7}, "CCSD(T) against ωB97M-V": {"on_each_member's_sign": {"agree": 3, "disagree": 0}, "on_each_pair's_order": {"agree": 3, "disagree": 0}, "mean_difference": 0.0667, "mean_absolute_difference_as_percent_of_the_mean_size": 0.6, "mean_absolute_difference_in_changes_between_members_as_percent_of_their_mean_size": 2.9}}}, {"quantity": "the threshold at 0 K of dissociative attachment, with the electron on what remains, in eV", "methods_and_checks": ["A threshold is the least energy that an electron has to bring for the parts at rest, with no barrier or resonance calculated, and a negative one means that the step gives out energy. Single points in PySCF, in a triple-zeta basis with diffuse functions (quadruple zeta for CCSD(T)), on ωB97X-D3(BJ) structures, with a shared spin–orbit shift and, unless the value is vertical, zero-point energy. A member may never have been made. Each ion has the lowest form that any start reached. Other isomers weren't searched for, and may lie lower. Thresholds of attachment aren't checked against measurements."], "members": [{"member": "e⁻ + AlBr3(C2H4) → AlBr2(C2H4)⁻ + Br", "ωB97M-V": 1.43, "PBE0-D3(BJ)": 1.47, "r²SCAN-D4": 1.5, "B2GP-PLYP-D3(BJ)": 1.54, "CCSD(T)": 1.42}, {"member": "e⁻ + GaBr3(C2H4) → GaBr2(C2H4)⁻ (as loosely held pieces) + Br", "note": "GaBr2(C2H4)⁻ has 2 stretched or broken Ga–C bonds (3.37, 3.40 Å). Without the long bonds, its pieces are GaBr2 (Hirshfeld charge -0.92) and C2H4 (Hirshfeld charge -0.08). So this value isn't comparable with an intact ion's.", "ωB97M-V": 0.5, "PBE0-D3(BJ)": 0.7, "r²SCAN-D4": 0.76, "B2GP-PLYP-D3(BJ)": 0.69, "CCSD(T)": 0.59}, {"member": "e⁻ + InBr3(C2H4) → InBr2(C2H4)⁻ + Br", "ωB97M-V": 0.17, "PBE0-D3(BJ)": 0.26, "r²SCAN-D4": 0.31, "B2GP-PLYP-D3(BJ)": 0.16, "CCSD(T)": 0.15}], "agreement": {"margin": 0.05, "all methods": {"on_each_member's_sign": {"agree": 3, "disagree": 0}, "on_each_pair's_order": {"agree": 3, "disagree": 0}}, "PBE0-D3(BJ) against ωB97M-V": {"on_each_member's_sign": {"agree": 3, "disagree": 0}, "on_each_pair's_order": {"agree": 3, "disagree": 0}, "mean_difference": 0.11, "mean_absolute_difference_as_percent_of_the_mean_size": 15.7, "mean_absolute_difference_in_changes_between_members_as_percent_of_their_mean_size": 12.7}, "r²SCAN-D4 against ωB97M-V": {"on_each_member's_sign": {"agree": 3, "disagree": 0}, "on_each_pair's_order": {"agree": 3, "disagree": 0}, "mean_difference": 0.157, "mean_absolute_difference_as_percent_of_the_mean_size": 22.4, "mean_absolute_difference_in_changes_between_members_as_percent_of_their_mean_size": 15.1}, "B2GP-PLYP-D3(BJ) against ωB97M-V": {"on_each_member's_sign": {"agree": 3, "disagree": 0}, "on_each_pair's_order": {"agree": 3, "disagree": 0}, "mean_difference": 0.0967, "mean_absolute_difference_as_percent_of_the_mean_size": 14.8, "mean_absolute_difference_in_changes_between_members_as_percent_of_their_mean_size": 15.9}, "CCSD(T) against ωB97M-V": {"on_each_member's_sign": {"agree": 3, "disagree": 0}, "on_each_pair's_order": {"agree": 3, "disagree": 0}, "mean_difference": 0.02, "mean_absolute_difference_as_percent_of_the_mean_size": 5.7, "mean_absolute_difference_in_changes_between_members_as_percent_of_their_mean_size": 8.7}}}]}